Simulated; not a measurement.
{"material": "amorphous Hf₇₀Ti₃₀ oxide", "family": "amorphous high-κ oxides", "design": {"base": "Hf", "second": "Ti", "second_percent": 30, "third": null, "third_percent": 0, "fourth": null, "fourth_percent": 0, "nitrogen": 0}, "nominal_atomic_percent": {"Hf": 23.33, "O": 66.67, "Ti": 10.0}, "method": "One cell of this glass, which learned potentials quenched from the melt and DFT then relaxed. One cell's values scatter about the glass's. Springs kept the hot anions from pairing. So fast a quench leaves more disorder than a real glass has, and the composition may really crystallise or unmix. VASP then calculated the cells in r²SCAN+rVV10 at one k-point, without spin. A cell counts as relaxed if no force is over 0.15 eV/Å. A learned potential proposes how the ions follow a strain or a field, and directions in which it slides are pinned. That can leave one cell's modulus a fifth too high. The moduli are Voigt's averages, an upper bound. Neighbours are counted within 1.32 times the cation's usual distance to its three nearest anions, and their means are over the cations. The mean bond length averages each kind of bond's median. The formation energy is from the elements' crystals and molecules, whose runs had their own cutoff and k-meshes, with no correction. The electrons' responses are plain r²SCAN's. The spectrum is of independent electrons on a finer mesh, with the empty bands raised by HSE06's shift. Tauc's line is fitted where α is 30,000 to 200,000 per cm, and no gap is given where it ends well below the cells' lowest transitions. The index is at 633 nm, from ε∞ in a finite field, with that spectrum's dispersion.", "check_against_measurements": {"summary": "Against measurements on dense films and bulk glasses of oxides and oxynitrides, this method's mean error, and its root-mean-square error in a change, were: density 1% low and 5% (45 cases); Young's modulus 18% low and 21% (29 cases); index 1% high and 3% (34 cases); dielectric constant κ 3% low and 37% (76 cases); Tauc gap 13% low and 23% (31 cases, and 1 with no value). Over amorphous materials of all sorts, they were 1% high and 2% for 50 bond lengths, and 1% high and 13% for 53 coordination numbers. No formation energy or thermal conductivity was compared.", "properties": {"density": {"bar": "met", "least_change_taken_as_resolved": "12%"}, "Young's modulus": {"bar": "missed, with an error in a change of 21% (23% among films), against a bar of 11% and 64% for predicting no change", "least_change_taken_as_resolved": "26%"}, "refractive index": {"bar": "missed, with an error in a change of 4.1% among films, against a bar of 3.5% and 19% for predicting no change", "least_change_taken_as_resolved": "7%"}, "dielectric constant κ": {"bar": "missed, with an error in a change of 37% (45% among films), against a bar of 15% and 90% for predicting no change", "least_change_taken_as_resolved": "57%"}, "Tauc gap": {"bar": "missed, with an error in a change of 23%, against a bar of 9% and 39% for predicting no change", "least_change_taken_as_resolved": "26%"}, "mean bond length": {"bar": "missed, with an error in a change of 2.7% among films, against a bar of 2% and 22% for predicting no change", "least_change_taken_as_resolved": "4%"}, "mean coordination number": {"bar": "missed, with an error in a change of 13% (15% among films), against a bar of 10% and 69% for predicting no change", "least_change_taken_as_resolved": "17%"}}}, "atoms_in_the_cell": {"Hf": 23, "O": 66, "Ti": 10}, "density_g_per_cm3": 7.703, "youngs_modulus_gpa": 120.648, "mean_coordination": 6.061, "mean_bond_length_angstrom": 2.063, "formation_energy_ev_per_atom": -3.581, "bulk_modulus_gpa": 123.47, "shear_modulus_gpa": 45.114, "failures": [], "structure_from_the_learned_potential": {"cubic_cell_side_angstrom": 10.694, "positions_angstrom": {"Hf": [[8.057, 7.047, 8.594], [9.272, 1.552, 6.857], [7.747, 5.023, 6.27], [10.538, 8.74, 9.947], [5.781, 7.939, 0.574], [10.675, 6.779, 2.831], [7.273, 0.173, 9.315], [0.323, 5.939, 8.501], [0.501, 9.013, 6.637], [3.1, 5.508, 0.863], [6.505, 0.535, 1.836], [5.649, 3.477, 1.847], [7.832, 7.352, 4.066], [7.367, 9.361, 6.48], [4.942, 5.135, 8.866], [6.514, 1.935, 4.68], [2.171, 3.712, 3.533], [3.274, 7.647, 8.842], [9.5, 10.31, 4.123], [4.706, 9.02, 4.023], [2.514, 0.051, 9.339], [2.2, 8.587, 1.207], [2.439, 6.386, 5.856]], "O": [[9.17, 10.193, 10.301], [10.259, 2.068, 0.805], [2.665, 1.786, 3.609], [1.467, 8.003, 5.218], [7.35, 1.533, 0.183], [1.824, 6.709, 2.015], [7.314, 6.795, 10.606], [8.568, 6.651, 2.301], [8.475, 1.264, 4.912], [1.549, 7.577, 10.053], [1.079, 4.894, 6.772], [3.974, 7.323, 1.18], [9.393, 10.024, 6.369], [0.442, 2.1, 7.445], [5.15, 7.23, 9.462], [4.969, 1.76, 1.342], [8.648, 1.869, 8.79], [1.118, 10.25, 0.242], [6.699, 5.693, 7.909], [7.379, 4.221, 0.959], [0.915, 9.902, 8.435], [0.465, 3.094, 4.36], [0.05, 8.339, 1.401], [6.368, 3.439, 9.026], [7.363, 0.578, 7.242], [4.877, 4.654, 0.232], [9.287, 4.244, 10.133], [9.193, 5.626, 4.735], [3.048, 9.562, 2.788], [9.169, 3.476, 6.203], [3.967, 3.496, 7.984], [1.113, 5.526, 4.19], [5.529, 3.541, 3.935], [6.539, 5.806, 4.708], [5.651, 0.187, 3.656], [2.868, 1.149, 7.544], [3.945, 6.352, 7.29], [2.041, 1.969, 9.793], [3.032, 5.655, 9.562], [1.581, 7.276, 7.561], [6.627, 3.284, 6.356], [5.03, 1.43, 6.047], [10.317, 5.083, 1.535], [4.036, 7.052, 4.515], [7.632, 9.325, 4.47], [5.403, 9.327, 5.972], [9.788, 8.226, 4.021], [0.962, 4.216, 9.416], [3.21, 10.154, 5.137], [1.867, 3.893, 1.478], [0.668, 10.644, 5.206], [0.399, 0.077, 2.759], [6.086, 8.055, 2.756], [3.338, 4.528, 5.122], [7.325, 8.945, 8.527], [6.336, 9.82, 0.301], [7.83, 7.392, 6.295], [4.023, 4.807, 2.617], [7.131, 2.219, 2.743], [3.438, 9.403, 7.868], [9.653, 6.743, 10.035], [5.338, 0.85, 8.754], [9.256, 5.579, 7.652], [3.487, 9.314, 10.405], [8.618, 10.661, 2.24], [9.93, 8.029, 8.058]], "Ti": [[10.559, 4.453, 5.354], [4.765, 5.3, 4.285], [4.04, 10.635, 6.633], [1.917, 2.766, 8.207], [10.103, 0.296, 1.131], [1.967, 0.179, 3.848], [5.404, 2.355, 7.691], [7.873, 3.052, 10.008], [0.274, 3.691, 0.397], [8.599, 5.611, 0.74]]}}, "structure_relaxed_by_dft": {"cubic_cell_side_angstrom": 10.673, "positions_angstrom": {"Hf": [[8.046, 7.031, 8.568], [9.27, 1.539, 6.847], [7.739, 5.009, 6.26], [10.511, 8.722, 9.937], [5.756, 7.927, 0.563], [10.659, 6.758, 2.849], [7.261, 0.171, 9.303], [0.341, 5.946, 8.477], [0.513, 8.997, 6.629], [3.072, 5.483, 0.851], [6.495, 0.529, 1.838], [5.636, 3.469, 1.833], [7.817, 7.34, 4.058], [7.35, 9.352, 6.47], [4.94, 5.127, 8.848], [6.5, 1.929, 4.67], [2.184, 3.704, 3.53], [3.273, 7.638, 8.821], [9.48, 10.286, 4.115], [4.689, 9.007, 4.02], [2.495, 0.063, 9.333], [2.195, 8.565, 1.204], [2.447, 6.372, 5.831]], "O": [[9.153, 10.186, 10.284], [10.212, 2.06, 0.81], [2.675, 1.779, 3.625], [1.446, 7.974, 5.176], [7.329, 1.53, 0.185], [1.81, 6.689, 1.999], [7.3, 6.789, 10.595], [8.56, 6.636, 2.308], [8.461, 1.257, 4.905], [1.544, 7.572, 10.019], [1.094, 4.888, 6.767], [3.942, 7.302, 1.138], [9.373, 10.0, 6.365], [0.448, 2.119, 7.441], [5.155, 7.21, 9.424], [4.948, 1.751, 1.34], [8.641, 1.856, 8.776], [1.116, 10.224, 0.245], [6.706, 5.661, 7.905], [7.366, 4.217, 0.962], [0.893, 9.901, 8.426], [0.47, 3.081, 4.358], [0.045, 8.324, 1.4], [6.345, 3.409, 9.013], [7.336, 0.592, 7.222], [4.864, 4.658, 0.23], [9.266, 4.24, 10.114], [9.196, 5.62, 4.73], [3.049, 9.54, 2.782], [9.149, 3.462, 6.192], [3.953, 3.496, 7.968], [1.134, 5.5, 4.177], [5.514, 3.531, 3.919], [6.539, 5.789, 4.698], [5.638, 0.182, 3.655], [2.867, 1.17, 7.539], [3.954, 6.34, 7.263], [2.022, 1.981, 9.795], [3.023, 5.654, 9.524], [1.596, 7.278, 7.528], [6.609, 3.277, 6.342], [5.0, 1.436, 6.026], [10.301, 5.078, 1.536], [4.032, 7.041, 4.504], [7.597, 9.309, 4.461], [5.379, 9.313, 5.971], [9.759, 8.219, 4.016], [0.97, 4.237, 9.431], [3.195, 10.123, 5.132], [1.857, 3.87, 1.487], [0.661, 10.631, 5.205], [0.403, 0.076, 2.755], [6.065, 8.034, 2.728], [3.343, 4.514, 5.116], [7.337, 8.933, 8.51], [6.333, 9.804, 0.292], [7.809, 7.374, 6.293], [4.003, 4.8, 2.608], [7.124, 2.214, 2.733], [3.375, 9.394, 7.837], [9.633, 6.733, 10.014], [5.31, 0.818, 8.723], [9.252, 5.567, 7.626], [3.49, 9.294, 10.373], [8.596, 10.631, 2.24], [9.935, 7.994, 8.034]], "Ti": [[10.541, 4.433, 5.352], [4.768, 5.283, 4.271], [4.029, 10.611, 6.628], [1.932, 2.777, 8.2], [10.078, 0.293, 1.136], [1.964, 0.174, 3.845], [5.382, 2.341, 7.671], [7.862, 3.044, 9.989], [0.271, 3.679, 0.402], [8.587, 5.61, 0.736]]}}, "run_times": ["melt and quench on the learned potential PET-MAD-S 1.6 (with VASP's single points, to correct its pressure), 6 runs (99 to 102 atoms): 6,252 to 10,474 s each on 4 vCPUs (AMD EPYC, Intel Xeon).", "r²SCAN+rVV10 relaxation in VASP, 6 runs (99 to 102 atoms): 372 to 6,483 s each on 16 vCPUs (AMD EPYC, Intel Xeon).", "r²SCAN response to a field in VASP, 4 runs (99 to 102 atoms): 925 to 2,317 s each on 16 vCPUs (AMD EPYC, Intel Xeon).", "r²SCAN+rVV10 force constants in VASP, 4 runs (99 to 102 atoms): 804 to 1,888 s each on 16 vCPUs (AMD EPYC, Intel Xeon).", "r²SCAN+rVV10 elastic constants in VASP, 6 runs (99 to 102 atoms): 1,114 to 3,709 s each on 16 vCPUs (AMD EPYC, Intel Xeon).", "HSE06 levels in VASP, 4 runs (99 to 102 atoms): 172 to 337 s each on 16 vCPUs (AMD EPYC, Intel Xeon).", "r²SCAN optical spectrum in VASP, 4 runs (99 to 102 atoms): 624 to 824 s each on 16 vCPUs (AMD EPYC, Intel Xeon)."]}